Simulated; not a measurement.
{"formula": "InAl7N8", "space_group": "Cm", "property": "point defect", "of": {"defect": "interstitial Al"}, "method": {"name": "HSE06 supercell at one k-point, with the atoms relaxed from where r²SCAN left them after a search in PBEsol, and corrected for its size, with r²SCAN's changes of energy in a larger supercell of 128 atoms", "program": "VASP 6.6.1, with our DFT code for the band gap and the permittivities, and pydefect 0.10.1 for the correction", "known_error": "This sort of defect wasn't checked systematically, but donors' levels deeper than 0.1 eV were 0.3 eV from measured ones on average, and anion vacancies' 0.5 eV; those tests had no larger supercell and no relaxation in the hybrid."}, "notes": ["Charges from +3 to +1 were calculated, in a supercell of 64 atoms whose images lie 9.8 Å apart. There, at one mean-value k-point, away from Γ, VASP relaxed 46 defect structures with PBEsol, and then, with r²SCAN, the best at each charge that the defect held. A relaxation stops, often at its first step in the second functional, once it is predicted to gain under 4 meV more in the first or 8 meV in the second, and that gain is counted. One that runs out of steps may have up to 50 meV left. The size correction (after Kumagai and Oba) uses a static permittivity of 8.2 to 9.5 by axis.", "Only its likeliest places were calculated, so a lower one may have been missed. Only the nearest neighbours are listed, so longer bonds may be left out.", "The remaining notes are on the crystal's structure and ground state.", "The gap in r²SCAN is typically 20 to 30% too narrow, by our tests."], "caution": "Some of these results are doubtful; see the notes after them.", "values": {"host_band_gap_eV": 4.55, "stable_charges": null, "transition_levels": [{"charges": "+3/+1", "above_valence_band_eV": null, "below_conduction_band_eV": null}, {"charges": "+1/0", "above_valence_band_eV": null, "below_conduction_band_eV": null}]}, "structure": {"cell": {"a": 10.17, "b": 6.314, "c": 7.463, "beta": 132.77}, "sites": [["In", "2a", 0, 0, 0], ["Al", "2a", 0.0872, 0, 0.6678], ["Al", "2a", 0.5007, 0, 0.0077], ["Al", "2a", 0.5767, 0, 0.6676], ["Al", "4b", 0.2497, 0.2528, 0.5039], ["Al", "4b", 0.3372, 0.2498, 0.1753], ["N", "2a", 0.2086, 0, 0.0022], ["N", "2a", 0.277, 0, 0.6696], ["N", "2a", 0.6919, 0, 0.0059], ["N", "2a", 0.7505, 0, 0.6437], ["N", "4b", 0.0273, 0.2674, 0.1858], ["N", "4b", 0.4389, 0.2528, 0.5055]], "relaxed_in": "r²SCAN", "starting_structure": "an ordered model of a disordered alloy, made by putting other elements into a structure from the Materials Project or the Crystallography Open Database and relaxing it with the learned potential PET-OMat"}, "ground_state": {"method": "r²SCAN", "program": "our DFT code", "energy_above_hull_meV_per_atom": 46, "magnetic_order": "none"}, "notes_on_the_results": {"notes": ["VASP then relaxed the perfect cell and four of the defect's structures in HSE06, on the same lattice. The perfect cell's atoms moved by up to 0.01 Å, which gained 0.01 eV, and the defect's structures were given the same moves beforehand. The valence-band top is the perfect cell's highest level, moved by r²SCAN's step from its k-point to the true top. The gap of 4.55 eV is HSE06's by our DFT code on r²SCAN's structure, plus the 0.02 eV by which relaxing widened it at the cell's k-point.", "With r²SCAN, VASP also relaxed the states that are stable or nearly so in a larger supercell, of 128 atoms whose images lie 12.0 Å apart, and corrected them likewise. That changed their energies by −0.09 eV at +3, −0.01 eV at +2 and +0.05 eV at +1. HSE06 wasn't run in that cell, and its energies at those charges are given the same changes.", "As the Fermi level rises through the gap, the defect's charge seems to go from +3 to +1, then 0. (+3/+1) isn't settled: at a charge of +2, the study in r²SCAN, with self-interaction taken out, traps its electron, and the hybrid binds it less than that study does, and by under 0.6 eV if at all, starting from a structure from that study. Whatever that state's energy, the charges +3 and +1 cross 3.58 eV above the valence-band top and 0.97 eV below the conduction-band bottom. The charge of +1 may not be stable at all, since the state at a charge of +2 may lie lower. (+1/0) is shallow: no supercell had that charge, and a hydrogen-like model with a calculated band mass of 0.3 free-electron masses binds it by roughly 0.055 eV. No negative state was found to be stable in the gap.", "Counting from the valence-band top, the study from r²SCAN's energies, in HSE06's gap of 4.53 eV on r²SCAN's structure, has (+3/+2) at 3.56 eV; (+2/+1) unsettled at 3.71 eV; (+1/0) shallow, about 0.055 eV from the conduction-band bottom by a hydrogen-like model. That study's energy at a charge of +2 isn't plain r²SCAN's, whose self-interaction tends to spread a carrier. The trapped electron's energy is taken from its orbital, as calculated in the same structure without that carrier. Not all of that study's levels are settled.", "At a charge of +3, it has 5 N at 1.86 to 2.11 Å, and one Al atom has moved 0.9 Å away from it. At a charge of +1, it has 3 N at 1.82 to 1.99 Å, and one Al atom has moved 0.7 Å off its site.", "The defect's own relaxation in HSE06 gained 0.01 eV at +3 and 0.01 eV at +1. With self-interaction taken out, the study in r²SCAN traps an electron 0.97 eV from the conduction-band bottom, at a charge of +2. Methods can differ by half an eV or more on such a carrier, even on one structure.", "No run was made at a charge of 0, so a deeper state there isn't ruled out. No run was made at a negative charge, since the search stops where PBEsol shows no level of the defect's own for more electrons, so such a state isn't ruled out.", "These further numbers aren't settled. A state at a charge of +2 isn't counted, since a carrier is bound less than in r²SCAN with its self-interaction taken out. If it is counted, then by HSE06's own states, at +3, +2 and +1, the metastable (+3/+2) lies 0.56 eV below the conduction-band bottom.", "HSE06 often makes so wide a gap too narrow, by a few tenths of an eV or, in the widest, by over 2 eV, so levels may lie further from one edge or both than is given, and one just inside the true gap may be missed."]}, "run_times": {"this_property": ["Our DFT code, r²SCAN single point (16 atoms, 63 k-points): 10 s on 4 vCPUs (AMD EPYC).", "Our DFT code, HSE06 single point (16 atoms, 32 k-points): 27 s on 16 vCPUs (AMD EPYC).", "Our DFT code, r²SCAN single point with band energies (16 atoms, 108 k-points, bands at 4 k-points): 10 s on 4 vCPUs (AMD EPYC).", "Our DFT code, r²SCAN DFPT Γ-point phonons, permittivity and Born charges with their ground state (16 atoms, 63 k-points, 63-point k-mesh for the density and further k-points of its own for the field's response): 34 s on 16 vCPUs (Intel Xeon).", "pydefect, finite-size charge corrections, 63 runs: 2 to 5 s each on 4 vCPUs, summing to 2.4 min.", "Its runs, timed or not, include those on the perfect crystal, and the semilocal search for the defect's structures."]}}